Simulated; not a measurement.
{"formula": "KFeCr2O8", "space_group": "P-3", "property": "effective masses", "method": {"name": "r²SCAN+U without spin–orbit coupling or phonons, as the bare bands' conductivity masses, averaged over each edge's carriers at 300 K", "program": "The DFT code and BoltzTraP2 26.3.1"}, "notes": ["A carrier's mass is the harmonic mean over directions.", "The distance to the next band is the least at one k-point, among the states within 0.1 eV of the edge.", "The masses are averaged over magnetic domains.", "The moments are held in their order, which a real crystal may have lost at 300 K. Another order, even of nearly the same energy, can halve or double a heavy mass.", "These masses can depend strongly on the U, and with the same U two codes differed by a quarter in one of our tests. Real carriers in such a crystal may hop as small polarons, which are left out.", "The remaining notes are on the crystal's structure and ground state.", "In our tests on oxides, the gap in r²SCAN with a U missed measured ones by 0.5 eV on average, and was about as often too wide as too narrow.", "r²SCAN+U can choose the wrong magnetic order, or give one to a crystal that really has none."], "caution": "Some of these results are doubtful; see the notes after them.", "values": {"electron_mass_mₑ": 3.1, "electron_masses_by_direction_mₑ": {"in the ab plane": 2.1, "along c": 47}, "electron_density_of_states_mass_mₑ": 6.4, "effective_density_of_conduction_states_at_300_K_per_cm3": 4.1e+20, "distance_to_the_next_conduction_band_of_its_spin_eV": 0.1, "hole_mass_mₑ": 5.1, "hole_masses_by_direction_mₑ": {"in the ab plane": 4.2, "along c": 9.6}, "hole_density_of_states_mass_mₑ": 6.4, "effective_density_of_valence_states_at_300_K_per_cm3": 4e+20, "distance_to_the_next_valence_band_of_its_spin_eV": 0.01}, "structure": {"cell": {"a": 5.239, "c": 7.359}, "sites": [["K", "1a", 0, 0, 0], ["Fe", "1b", 0, 0, 0.5], ["Cr", "2d", "1/3", "2/3", 0.2671], ["O", "2d", "1/3", "2/3", 0.0501], ["O", "6g", 0.081, 0.3354, 0.338]], "relaxed_in": "r²SCAN+U (U = 2.5 eV on Fe and 1 eV on Cr)", "starting_structure": "a calculated one from the Alexandria database"}, "ground_state": {"method": "r²SCAN+U", "program": "dft", "energy_above_hull_meV_per_atom": 5, "magnetic_order": "antiferromagnetic"}, "notes_on_the_results": {"notes": ["The magnetic cell is twice as large as the crystal's primitive cell. That folds the bands, so the next band can be the same one, brought from another wavevector.", "The remaining notes are on the crystal's structure and ground state.", "The crystal lies 5 meV per atom above another structure of this formula, one from the Materials Project in space group C2/m."], "on_the_method": {"known_error": "We have no test on magnets or on bands as narrow as its electrons' and holes', whose masses depend strongly on the functional and the U, and whose real carriers often hop as small polarons."}}, "run_times": {"this_property": ["r²SCAN+U single point with band energies, 5 runs (24 atoms, 96 k-points, spin-polarised): from 34 s (bands at 82 k-points) to 5.4 min (bands at 320 k-points) on 16 vCPUs (Intel Xeon), summing to 13 min.", "BoltzTraP2, band interpolation and Boltzmann transport (24 atoms, 22 bands, 614 irreducible k-points): 12 s on 4 vCPUs (Intel Xeon).", "Together these used 3.6 vCPU-hours."]}}